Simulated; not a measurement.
{"step": "SiH4* + F* → SiH3* + HF*", "covered_by": "F*, 12 in the cell, or 12.3 a nm²", "face": "CsCl-type RuSi(110)", "about": "Part of a network of reactions for the thermal atomic layer deposition of RuSi on itself. The slab was cut from the crystal at rev-vdW-DF2's lattice (a = 2.931 Å), and is 6.3 Å thick, with its lowest 50% of atoms held and Ru and Si outermost. In rev-vdW-DF2 it had the lowest surface energy of 8 endings of 5 low-index faces that aren't polar, each in its smallest cell, at chemical potentials midway between those of the film's equilibria with its two neighbouring solids. In rev-vdW-DF2's tests of this slab with Cl, CO and an adatom, a finer k-mesh than the energies' moved an energy of adsorption by up to 0.03 eV (1.5%), a wider cell (where the site was the same) by 0.02 eV (1.1%), and more held layers by 0.04 eV (2.2%), where the percentages are of those energies' mean size. The film is taken to be this form of the crystal, though it may grow in another, or be amorphous.", "method": "Plane-wave PAW DFT in our DFT code. rev-vdW-DF2 made the structures and vibrations, from starts that learned potentials proposed, and r²SCAN+rVV10, optB88-vdW and RPBE are single points on those structures. optB88-vdW is close kin to rev-vdW-DF2, so their agreement shows little. RPBE has no dispersion, so it binds large fragments too weakly, to the slab and to each other. A star marks what is adsorbed. Energies are electronic, with no zero-point energy unless they say so. PET-MAD ran with D3 dispersion. The slab is Ru32Si32, with its lowest 32 atoms held, in a cell of 0.97 nm² by 22.5 Å, with a dipole correction. Its k-mesh is 2×2 shifted for structures and 3×3 for energies, which are extrapolated from a Gaussian smearing of 0.2 eV. Each energy had a search for lower electronic states. rev-vdW-DF2's also tested for a magnet, and the other methods have spin only where it found one. In a bond or a structure the slab's atoms are marked (s) and the layer's (l), and z is from the slab's highest atom under the layer alone. Atoms count as bonded within 1.22 times the sum of their covalent radii plus 0.1 Å, and hollows of different stacking aren't told apart. Wavenumbers are with the slab held still, so by the reduced mass the stretch of a bond to one of its atoms is too low, by up to about half where that atom is much the lighter. The layer is held still too, so the stretch of a heavy atom's bond to one of its light atoms can be several times too low. The layer's copies are spectators, and whatever the equation names is added to them. Every structure has that same count, which stay whole on the slab but are arranged anew, and its energy is taken against the layer alone, as its own search arranged it, which needn't be the lowest way. What is added can squeeze the spectators into the rest of a small cell, which can cost more than on a wide face at this coverage. Only a metal atom that is added, bare or in a complex, may bond to spectators, and not if one of its ligands is their like. Any other bond to one counts as another species, and so as another step. Whether such a layer would form, or last at a process's temperature, isn't tested here. Each reactant and product is at its lowest found, in a cell of its own with the whole layer. But SiH4* was sought by landing the free molecule, so a lower form may lie behind a barrier. A path may pass through such a form, and the values still count from the given one.", "the_layer_alone_in_rev-vdW-DF2": {"copies_by_their_bonds": {"F to 1 Si": 10, "F to 1 Ru and 1 Si": 2}, "it_rebuilds_the_face": "It moves atoms of the slab by up to about 1.7 Å."}, "search": "The learned potential PET-MAD began 18 scans and 40 guesses with the bonds half made, tried tops in 64 further arrangements of the spectators, and refined the lowest. DFT tried 3 of its lowest paths, and a lower one may exist. Moves between sites, of the spectators too, are taken to be faster than the step.", "known_errors": ["Against 15 barriers of small molecules on Ru, Rh, Ir and NiAl, derived from measurements (three are those of functionals that match molecular beams, one of them RPBE), the mean absolute error was 0.41 eV (46% of the mean size) in rev-vdW-DF2, 0.50 (55%) in r²SCAN+rVV10, 0.35 (39%) in optB88-vdW and 0.16 (18%) in RPBE. On average rev-vdW-DF2 put the 7 from the gas 0.56 eV (77%) too low, the 5 splittings on the surface 0.29 eV (31%) too low and the 3 recombinations 0.28 eV (22%) too high. In rev-vdW-DF2, 29 differences between them of over 0.2 eV (0.87 on average) were 58% off, and 86% had the right sign. So rev-vdW-DF2 missed our pass mark (0.2 eV and 25%, with differences under 50% off and 85% right in sign). RPBE met it. Trends between faces are barely tested. No measured case had a halogen, a precursor or a large ligand, or was on Mo or a silicide.", "That check is of clean faces. Among spectators only two values were checked, water's binding among O on Ru and CO's barrier to burning among O on Rh (with 0.44 of a layer, against the measured 0.5), and the mean absolute error was 0.18 eV (20% of the mean size) in rev-vdW-DF2, 0.33 (37%) in r²SCAN+rVV10, 0.18 (21%) in optB88-vdW and 0.27 (30%) in RPBE. These are too few for a pass.", "A lower arrangement may exist. A fragment that is no step's reactant has seldom had such a start.", "Of 161 random states and tops on covered faces, a search twice as long from another seed found one lower by over 0.1 eV for 29 (18%), by 1.12 eV at most, and only a higher one for 25. It found one for 1 of the 2 that had none.", "In 14 random cases with no spin in the narrower cells, VASP's r²SCAN+rVV10 gave the saddles' heights over their two ends within 0.008 eV of this program's on average (1.0% of their mean size), and 0.04 eV at worst."], "outcome": "The top is a saddle that was converged on DFT's forces, with a negative curvature along its mode. DFT relaxations from its two sides gave the structures before and after it. Those could stop at 0.05 eV/Å, so either may be a shelf and no true minimum.", "top_above_the_reactants_eV": {"clean": {"rev-vdW-DF2": 1.25, "optB88-vdW": 1.38, "RPBE": 1.36}}, "top_above_the_products_eV": {"clean": {"rev-vdW-DF2": 0.39, "r²SCAN+rVV10": 0.39, "optB88-vdW": 0.42, "RPBE": 0.66}}, "reaction_energy_eV": {"covered": {"r²SCAN+rVV10": -0.42, "optB88-vdW": 0.46, "RPBE": 0.47, "signs": "differ"}, "clean": {"rev-vdW-DF2": 0.86, "r²SCAN+rVV10": 0.96, "optB88-vdW": 0.97, "RPBE": 0.7}}, "rates": {"about": "By transition-state theory, at kT/h over the highest in free energy of the top and the two sides, with no tunnelling, diffusion or count of equivalent paths. Where two fragments meet, a constant is per site, and is to be multiplied by both coverages. The adsorbate's atoms vibrate harmonically on a rigid slab, with imaginary modes and those under 50 cm⁻¹ raised to that, which understates the entropy of what is loosely bound. They leave out the layer's own vibrations and the entropy of its arrangements.", "°C": [200, 300, 400], "forward": {"rev-vdW-DF2_zero_point_change_to_the_top_eV": -0.09, "rev-vdW-DF2_prefactor_over_the_top_at_300_°C_per_s": "9.8e+10", "log10_rate_constant_per_s": {"rev-vdW-DF2": [-2.4, -0.1, 1.5], "r²SCAN+rVV10": [-0.3, 1.6, 3.0], "optB88-vdW": [-7.7, -4.5, -2.2], "RPBE": [-12.8, -8.7, -5.8], "range": [12.5, 10.3, 8.8], "range_without_RPBE": [7.4, 6.1, 5.2]}}}, "in_rev-vdW-DF2": {"apart": {"SiH4*": "it lies clear of the slab", "F*": "F to 1 Ru and 1 Si", "HF*": "no bond to the slab", "SiH3*": "Si to 2 Ru and 1 Si; H to 1 Ru"}, "along_the_path": {"before": {"eV_against_the_top_on_the_structures_mesh": -0.49, "parting_Si1–H2_Å": 1.71, "forming_H2–F6_Å": 2.64, "bonded": "Si to 2 Ru; H to 1 Ru (×2); F to 1 Ru"}, "top": {"eV_against_the_top_on_the_structures_mesh": 0.0, "parting_Si1–H2_Å": 2.28, "bonded": "Si to 2 Ru; H to 1 Ru (×2); F to 1 Ru"}, "after": {"eV_against_the_top_on_the_structures_mesh": -0.95, "parting_Si1–H2_Å": 3.72, "forming_H2–F6_Å": 0.96, "bonded": "Si to 2 Ru and 1 Si; H to 1 Ru; F to 1 Ru"}}, "at_the_top": {"bonds_to_the_slab_Å": {"Si1–Ru(s)": [2.42, 2.61], "H2–Ru(s)": [1.85], "H4–Ru(s)": [1.72], "F6–Ru(s)": [2.13]}, "own_bonds_Å": {"Si1–H3": 1.49, "Si1–H4": 1.76, "Si1–H5": 1.49}, "bader_charge_e": -0.03, "bader_charges_e": {"Si1": 1.93, "H2": 0.23, "H3": -0.58, "H4": -0.39, "H5": -0.61, "F6": -0.6}, "work_function_eV": {"the_layer_alone": 6.97, "with_it": 6.71}, "wavenumbers_cm-1": "979i 155 187 216 250 298 407 509 539 558 725 849 953 983 1028 1603 2156 2189", "to_the_nearest_spectators_Å": ["H4–F(l) 2.44", "H4–F(l) 2.63", "F6–F(l) 2.67"], "structure_Å": "Si1 0.00 0.00 0.67; H2 -1.33 -1.78 0.14; H3 -0.94 0.46 1.72; H4 0.35 1.68 0.30; H5 1.23 -0.53 1.33; F6 -1.96 -2.88 0.61; Ru(s) -0.82 -0.92 -1.41; Ru(s) 0.87 1.45 -1.32; Ru(s) -2.31 -3.29 -1.45; F(l) -1.02 3.69 0.18; F(l) 1.01 3.82 1.67; F(l) -4.62 -2.96 0.79"}}, "notes": ["SiH4* is bound differently on the clean face (Si to 2 Ru; H to 1 Ru (×2)), so the two faces' values are of unlike states."], "doubts": ["Some of these results are doubtful; see the notes after them."], "notes_on_the_results": {"doubts": ["SiH4*, with the layer, moves an atom of the slab by about 2.03 Å, so it doesn't simply lie on the face as that was cut.", "In rev-vdW-DF2 5 of 6 starts of SiH4* didn't stay as they were. The lowest of those became SiH3* + H*, 2.31 eV below the given state, which may be short-lived.", "On PET-MAD 23 of 112 starts of SiH4* broke up, so it may split where it reaches the slab, as most of those starts put it in a ready hole in the layer. Its state is only the lowest that stayed whole.", "In rev-vdW-DF2 1 of 2 starts of SiH4* on the clean face didn't stay as they were. The lowest of those became SiH3* + H*, 0.78 eV above the given state, which may be short-lived.", "On PET-MAD 7 of 32 starts of SiH4* on the clean face broke up, so it may split as it lands. Its state is only the lowest that stayed whole.", "F*, with the layer, moves an atom of the slab by about 2.26 Å, so it doesn't simply lie on the face as that was cut.", "HF*, with the layer, moves an atom of the slab by about 2.22 Å, so it doesn't simply lie on the face as that was cut.", "SiH3*, with the layer, moves an atom of the slab by about 2.1 Å, so it doesn't simply lie on the face as that was cut.", "The top, with the layer, moves an atom of the slab by about 2.09 Å, so it doesn't simply lie on the face as that was cut."]}, "run_times": ["a search for a fragment's layers with the learned potential PET-MAD (84 atoms): 1,757 s on 16 vCPUs (AMD EPYC).", "anneals by molecular dynamics, and relaxations with a learned potential, and not DFT (76 atoms): 115 s on one shared H100.", "relaxations with a learned potential, and not DFT (76 atoms): 3 s on one shared H100.", "rev-vdW-DF2 relaxation of a slab in our DFT code, 5 runs (76 atoms): 64 to 222 s each on 16 vCPUs (AMD EPYC, Intel Xeon).", "rev-vdW-DF2 single point on a slab in our DFT code, with a search for lower electronic states, 5 runs (76 to 82 atoms): 16 to 317 s each on 16 vCPUs (AMD EPYC, Intel Xeon).", "a search for a fragment's poses with the learned potential PET-MAD (69 atoms): 266 s on 16 vCPUs (AMD EPYC).", "a search for a step's saddles with the learned potential PET-MAD, 2 runs (70 to 82 atoms): 754 to 2,199 s each on 16 vCPUs (AMD EPYC, Intel Xeon).", "a search for a fragment's poses among spectators with the learned potential PET-MAD (81 atoms): 1,253 s on 16 vCPUs (Intel Xeon).", "rev-vdW-DF2 search for a saddle and its ends in our DFT code, with the learned potential PET-MAD choosing the steps (82 atoms): 1,394 s on 16 vCPUs (Intel Xeon).", "r²SCAN+rVV10 single point on a slab in our DFT code, with a search for lower electronic states, 3 runs (76 to 82 atoms): 138 to 180 s each on 16 vCPUs (AMD EPYC, Intel Xeon).", "optB88-vdW single point on a slab in our DFT code, with a search for lower electronic states, 3 runs (76 to 82 atoms): 39 to 58 s each on 16 vCPUs (AMD EPYC, Intel Xeon).", "RPBE single point on a slab in our DFT code, with a search for lower electronic states, 3 runs (76 to 82 atoms): 33 to 65 s each on 16 vCPUs (AMD EPYC, Intel Xeon).", "rev-vdW-DF2 force constants of an adsorbate by finite differences in our DFT code (82 atoms): 361 s on 16 vCPUs (AMD EPYC)."]}